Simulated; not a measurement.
{"title": "Diffusion of Mo through RuAl, by Ru vacancies", "series": ["Guests in RuAl, on the Ru site", "Mo in intermetallic compounds, on a host atom's site"], "method": "Plane-wave PAW DFT in our DFT code, in a neutral periodic cell of the ideal crystal, of fixed size, at 0 K, with no zero-point energy or spin–orbit coupling. The learned potential PET-MAD-S 1.6 proposed starting structures, and gives none of the values. r²SCAN relaxed them with quicker settings: a 2×2×2 k-mesh, a smearing of 0.2 eV, coarser grids, larger cores for a host's late metals, and plane waves that fade out around 390 eV. r²SCAN's energies are single points at those structures, on a 5×5×5 mesh (interpolated from a coarser one) with that cutoff at 450 eV and a search for lower electronic and magnetic states, and are extrapolated from a smearing of 0.1 eV to none. PBEsol, RPBE and optB86b-vdW gave single points on the coarse mesh, with spin only where r²SCAN has moments and with those structures stretched to each one's own lattice, and take r²SCAN's correction for the mesh.", "search": "The potential found 10 forms and tried 77 paths between them. r²SCAN then made 13 relaxations, screened the saddles that could matter by single points, and made 10 climbing-image elastic bands, from bent starts. No saddle's vibrations were calculated. The search allows one vacancy, within 5.4 Å of the guest, and at most one host atom on a wrong site, so it leaves out clusters of vacancies. This is diffusion through the perfect lattice, while in a real film grain boundaries are often much faster.", "definitions": "The migration barrier is the highest saddle of the lowest path found on which the guest can travel without end, over the defect's lowest form. The pair has to travel as a whole, so the vacancy must also get round the guest, or leave it and come back. A binding energy is positive where the two attract. The activation energies are the highest saddle over the lone guest on its site, with and without the cost of making the vacancy, and hold at low temperature while few guests are paired. But where a vacancy costs less than the binding energy, most guests on these sites are paired in equilibrium, so the one with equilibrium vacancies counts from the pair, and equals the migration barrier. Clusters aren't allowed for. A guest that prefers another sort of site has to pay that difference too. A removed host atom goes to a reservoir at either of two limits. Each is where the host meets that pure element (hexagonal close-packed Ru; face-centred cubic Al) or, if that comes first, where the other element's vacancies cost nothing. Each method has its own limits, which are named as in r²SCAN. These are outer bounds, which ignore antisites, the host's other compounds and any that the guest would form. A relaxation volume is by how much the defect would swell a free crystal, and directions are on the conventional cell's three axes.", "known_errors": "Against measurements, the main method's activation energies with equilibrium vacancies, taken at a pure element's chemical potential or midway between the two and not at these records' narrower limits, were 51% off on average (2.25 eV, and at worst 101% too high, for Mo in MoSi₂) for 10 cases in TiC, ZrC, NbC, NiAl, MoSi₂, TiSi₂, CoSi₂ and TiN, and 9 were too high. That misses our mark for the values. The other functionals erred alike. The cell's size and the search's limits explain a part. The rest, which wasn't tested, is probably that real samples are off stoichiometry, and diffuse by clusters of defects or along boundaries. So diffusion in a real film may be many decades faster. The barrier wasn't checked apart from the other terms. In tests, a final mesh 1.6 times as dense moved 9 barriers by 0.01 eV on average (0.4% of their size, and 0.03 eV at most), and 21 vacancies' formation energies by 0.03 eV on average (1.4% of their size, and 0.13 eV at most). Cells of twice the size moved 14 barriers by 0.09 eV on average (3.0% of their size, and 0.39 eV at most), and 12 vacancies' formation energies by 0.07 eV on average (2.3% of their size, and 0.29 eV at most). VASP in our DFT code's place moved 7 barriers by 0.01 eV on average (0.3% of their size, and 0.02 eV at most), and 4 vacancies' formation energies by 0.01 eV on average (0.3% of their size, and 0.02 eV at most). The search can miss a lower path or form. Of 53 routes that a test searched again, twice as hard and with other potentials, 4 ended with a saddle or a resting form over 0.1 eV lower, and 2 with one that much higher, by up to 23% of the barrier. Binding energies are less sure in proportion. The denser mesh moved 7 of them by 0.03 eV on average (9% of their size, and 0.06 eV at most), and the larger cells moved 10 by 0.04 eV (10%, and 0.14 eV at most).", "doubts": ["Some of these results are doubtful; see the notes after them."], "host": {"name": "RuAl", "structure": "CsCl type", "space_group": "Pm-3m (221)", "r²SCAN lattice constants, Å": [2.983, 2.983, 2.983], "r²SCAN bulk modulus, GPa": 220, "supercell": "108 sites, at least 12.66 Å from their images", "formation energy, eV per atom": {"r²SCAN": -0.71, "PBEsol": -0.63, "RPBE": -0.63, "optB86b-vdW": -0.63}, "r²SCAN mean Bader charges, e": {"Ru": -2.12, "Al": 2.12}, "r²SCAN chemical potentials, in eV from the pure elements'": {"Ru-rich": {"Ru": 0.0, "Al": -1.42}, "Al-rich": {"Ru": -1.42, "Al": 0.0}}}, "values": {"migration barrier, eV": {"PBEsol": 2.68, "RPBE": 2.41, "optB86b-vdW": 2.49}, "vacancy's formation energy, eV": {"against pure Ru": {"r²SCAN": 1.78, "PBEsol": 1.76, "RPBE": 1.62, "optB86b-vdW": 1.69}, "Ru-rich": {"r²SCAN": 1.78, "PBEsol": 1.76, "RPBE": 1.62, "optB86b-vdW": 1.69}, "Al-rich": {"r²SCAN": 0.35, "PBEsol": 0.51, "RPBE": 0.35, "optB86b-vdW": 0.44}}, "activation energy with equilibrium vacancies, eV": {"Ru-rich": {"PBEsol": 4.03, "RPBE": 3.65, "optB86b-vdW": 3.81}, "Al-rich": {"PBEsol": 2.78, "RPBE": 2.41, "optB86b-vdW": 2.55}}, "r²SCAN binding energy of a pair 5.17 Å apart, partly with the quicker settings, eV": 0.0, "the path's highest hop that moves the guest": {"in which": "an atom of Al moves 2.46 Å and the guest moves 2.27 Å", "its top over the lowest pair, eV": {"r²SCAN": 2.0, "PBEsol": 1.94, "RPBE": 1.79, "optB86b-vdW": 1.86}}, "directions": "That barrier is for travel in all three dimensions."}, "rates": {"about": "Each is log₁₀ of a rate in s⁻¹, as ν exp(−E/kT) with that functional's energy. ν is 3.8 THz, the frequency in a sine-shaped well of the limiting hop's r²SCAN height, length and mass. That leaves out the entropy and the number of equivalent hops, which can add two or more decades, and an error of 0.1 eV is 0.75 decades at 400 °C.", "one pair's passages over the highest saddle": {"100 °C": {"r²SCAN": -23.2, "PBEsol": -23.6, "RPBE": -20.0, "optB86b-vdW": -21.1}, "400 °C": {"r²SCAN": -7.2, "PBEsol": -7.5, "RPBE": -5.5, "optB86b-vdW": -6.1}, "800 °C": {"r²SCAN": 0.2, "PBEsol": -0.0, "RPBE": 1.2, "optB86b-vdW": 0.9}}}, "the lowest form, in r²SCAN": {"form": "The guest is on a site of Al, 0.1 Å from its centre. Empty or shared site: Ru (2.5 Å from the guest). An atom of Al (2.7 Å from the guest) stands on a site of Ru.", "guest's nearest atoms' distances, Å": {"Ru": [2.48, 2.53, 2.53, 2.6, 2.6, 2.6], "Al": [2.72, 2.93, 2.93, 3.01, 3.02, 3.12, 3.12]}, "guest's Bader charge, e": 0.6, "guest's Bader volume, Å³": 14.6, "guest's moment, μB": 0.0, "relaxation volume, Å³": 3.1, "atoms around the guest (x y z from it, Å)": "Ru 1.41 1.48 -1.41; Ru -1.55 -1.48 -1.35; Ru 1.35 -1.48 1.55; Ru -1.54 1.41 1.54; Ru -1.56 1.51 -1.43; Ru 1.43 1.51 1.57; Al -1.59 -1.52 1.60; Al -0.07 0.00 -2.93; Al 2.93 0.00 0.08; Al -0.08 3.01 0.09; Al 0.02 -3.02 -0.01; Al -3.12 0.08 0.01; Al -0.01 0.08 3.12"}, "the highest saddle, in r²SCAN": {"on a hop in which": "an atom of Ru moves 2.95 Å", "that atom's nearest atoms' distances, Å": {"Mo": [2.35], "Al": [2.38, 2.39, 2.4]}, "guest's nearest atoms' distances, Å": {"Ru": [2.35, 2.45, 2.45, 2.52, 2.53, 2.57], "Al": [2.77, 2.89, 2.97, 2.97]}, "guest's Bader charge, e": 0.5, "guest's Bader volume, Å³": 14.2, "guest's moment, μB": 0.0, "relaxation volume, Å³": 9.7, "atoms around the guest (x y z from it, Å)": "Ru -0.08 -1.65 -1.68; Ru -1.55 1.30 1.39; Ru 1.49 1.37 1.39; Ru 1.43 1.31 -1.61; Ru 1.36 -1.64 1.36; Ru -1.49 1.32 -1.63; Al -1.56 -1.69 1.54; Al -0.03 2.89 -0.12; Al 0.04 -0.07 2.97; Al 2.96 -0.16 -0.13; Al -3.05 -0.10 -0.20; Al -0.03 0.06 -3.33; Al 0.01 -3.34 0.01"}, "path": {"about": "Energies here are r²SCAN's with the quicker settings, over form A, which is the lowest with the final ones. These hops can be repeated without end, and each round advances the guest by 2.11 Å along [0 1 1] on average.", "forms": {"A": {"energy, eV": 0.0, "form": "The guest is on a site of Al, 0.1 Å from its centre. Empty or shared site: Ru (2.5 Å from the guest). An atom of Al (2.7 Å from the guest) stands on a site of Ru."}, "B": {"energy, eV": 0.14, "form": "The guest is on a site of Al, 0.1 Å from its centre. Empty or shared site: Ru (2.6 Å from the guest). An atom of Al (2.8 Å from the guest) stands on a site of Ru."}, "C": {"energy, eV": 0.61, "form": "The guest is on a site of Ru, 0.23 Å from its centre. Empty site: Ru (4.1 Å from the guest)."}}, "hops": [{"from": "A", "to": "B", "in which": "an atom of Ru moves 2.95 Å", "top, eV": 2.62}, {"from": "B", "to": "A", "in which": "an atom of Ru moves 2.95 Å", "top, eV": 2.62}, {"from": "A", "to": "C", "in which": "an atom of Al moves 2.46 Å and the guest moves 2.27 Å", "top, eV": 1.99}, {"from": "C", "to": "C", "in which": "the guest moves 0.38 Å", "top, eV": 0.64}, {"from": "C", "to": "A", "in which": "an atom of Al moves 2.46 Å and the guest moves 2.27 Å", "top, eV": 1.99}, {"from": "A", "to": "A", "in which": "an atom of Al moves 2.52 Å and an atom of Al moves 2.52 Å", "top, eV": 1.69}]}, "notes_on_the_results": {"doubts": ["A host atom's hop limits the path, and atoms can take wrong sites well under its top. Cycles with two host atoms on wrong sites weren't tried, so the barrier is an upper bound.", "The host's atoms are arranged otherwise in the lowest pair than round the lone vacancy. The other methods take r²SCAN's choice for each, which may itself make their binding energies differ."]}, "run_times": ["r²SCAN relaxation of the perfect supercell, in our DFT code (108 atoms): 33 s on 16 vCPUs (AMD EPYC).", "r²SCAN single points at the full cutoff, on the fine mesh with a search for lower electronic states, and on the coarse mesh, in our DFT code, 7 runs (107 to 108 atoms): 848 to 1,806 s each on 16 vCPUs (AMD EPYC, Intel Xeon).", "single points in PBEsol, RPBE, optB86b-vdW, in our DFT code, 4 runs (107 to 108 atoms): 70 to 534 s each on 8 vCPUs (AMD EPYC).", "relaxations of a reference crystal or molecule in each functional, in our DFT code, 8 runs (1 to 4 atoms): 5 to 14 s each on 8 vCPUs (AMD EPYC).", "a search for forms and paths with the learned potential PET-MAD-S 1.6, which only proposes structures (107 atoms): 964 s on 8 vCPUs (AMD EPYC).", "a stretch of the search for the lowest path, which is many r²SCAN relaxations and elastic bands, in our DFT code, 2 runs (107 atoms): 127 to 2,934 s each on 16 vCPUs (Intel Xeon).", "a search for single sites' forms with the learned potential PET-MAD-S 1.6, which only proposes structures, 2 runs (107 to 108 atoms): 161 to 195 s each on 4 vCPUs (AMD EPYC).", "r²SCAN relaxations of one site, in our DFT code, 2 runs (107 to 108 atoms): 70 to 205 s each on 8 vCPUs (AMD EPYC)."]}